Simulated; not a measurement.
{"formula": "ScZr2Ti", "space_group": "Pmmn", "property": "Bader charges", "method": {"name": "r²SCAN, with Bader's analysis of the density", "program": "our DFT code", "known_error": "In our tests on over 100 crystals, our DFT code's and VASP's mean charges of an element differed by 0.01 e in the median, and by about 0.3 e at most, in perchlorates, where our DFT code's match a calculation with all the electrons."}, "notes": ["Sites are numbered by element in the order of the structure's list, and are given only where an element's atoms differ by 0.05 e or more.", "A Bader charge is not an oxidation state: in a salt it's usually smaller, and in an alloy it also counts how the atoms share the space.", "Our own script averages the atoms' charges, and gives any maximum of the density on a bond between two like atoms of a non-metal or metalloid to those atoms.", "Electrons between the atoms, as in an electride, count as an atom's unless the density has a maximum there."], "caution": "The crystal's structure or ground state is in some doubt; see the notes after the results.", "structure": {"origin_choice": 2, "cell": {"a": 3.083, "b": 4.902, "c": 11.696}, "sites": [["Sc", "2a", 0.25, 0.25, 0.0677], ["Zr", "2a", 0.25, 0.25, 0.3267], ["Zr", "2a", 0.25, 0.25, 0.7903], ["Ti", "2b", 0.25, 0.75, 0.4522]], "relaxed_in": "r²SCAN", "starting_structure": "a calculated one from the Alexandria database"}, "values": {"mean_charges_e": {"Sc": 0.86, "Zr": -0.61, "Ti": 0.36}, "charges_of_unlike_sites_e": {"Zr1": -0.8, "Zr2": -0.42}, "mean_basin_volumes_Å3": {"Sc": 16.7, "Zr": 27.5, "Ti": 16.8}}, "ground_state": {"method": "r²SCAN", "program": "our DFT code", "energy_above_hull_meV_per_atom": 100, "magnetic_order": "antiferromagnetic", "kind_of_order_is_decided_in_this_method": false}, "notes_on_the_results": {"notes": ["The remaining notes are on the crystal's structure and ground state.", "The magnetic order is undecided, since the lowest states are too close to rank with confidence. DFT often gives a metal weak moments that the real one lacks, so this one's may not be real.", "In its magnetic order, a distortion shifts atoms by up to 0.01 Å, which is averaged out in the structure that is given."]}, "run_times": {"this_property": ["Our DFT code, r²SCAN single point with Bader charges (16 atoms, 252 k-points, spin-polarised): 2.6 min on 16 vCPUs (AMD EPYC)."]}}